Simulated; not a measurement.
{"formula": "LaPt2Zn3", "space_group": "C2/m", "property": "Bader charges", "method": {"name": "r²SCAN, with Bader's analysis of the density", "program": "our DFT code", "known_error": "In our tests on over 100 crystals, our DFT code's and VASP's mean charges of an element differed by 0.01 e in the median, and by about 0.3 e at most, in perchlorates, where our DFT code's match a calculation with all the electrons."}, "notes": ["Sites are numbered by element in the order of the structure's list, and are given only where an element's atoms differ by 0.05 e or more.", "A Bader charge is not an oxidation state: in a salt it's usually smaller, and in an alloy it also counts how the atoms share the space.", "Our own script averages the atoms' charges, and gives any maximum of the density on a bond between two like atoms of a non-metal or metalloid to those atoms.", "Electrons between the atoms, as in an electride, count as an atom's unless the density has a maximum there.", "The values leave out spin–orbit coupling."], "values": {"mean_charges_e": {"La": 1.68, "Pt": -1.32, "Zn": 0.32}, "charges_of_unlike_sites_e": {"Pt1": -1.42, "Pt2": -1.22, "Zn1": 0.31, "Zn2": 0.37, "Zn3": 0.28}, "mean_basin_volumes_Å3": {"La": 21.8, "Pt": 25.1, "Zn": 13.7}}, "structure": {"cell": {"a": 15.848, "b": 4.11, "c": 7.829, "beta": 117.44}, "sites": [["La", "4i", 0.146, 0, 0.0572], ["Pt", "4i", 0.2004, 0, 0.6905], ["Pt", "4i", 0.4834, 0, 0.8189], ["Zn", "4i", 0.0382, 0, 0.3837], ["Zn", "4i", 0.3131, 0, 0.5399], ["Zn", "4i", 0.4048, 0, 0.3331]], "relaxed_in": "r²SCAN", "starting_structure": "a calculated one from the Alexandria database"}, "ground_state": {"method": "r²SCAN", "program": "our DFT code", "energy_above_hull_meV_per_atom": 59, "magnetic_order": "none"}, "notes_on_the_results": {"notes": ["The remaining notes are on the crystal's structure and ground state.", "Another structure of this formula, one built by analogy with a form of LaNi₂Zn₃, in space group P6/mmm, lies 30 meV per atom below the crystal."]}, "run_times": {"this_property": ["Our DFT code, r²SCAN single point with Bader charges (12 atoms, 384 k-points): 20 s on 16 vCPUs (AMD EPYC)."]}}